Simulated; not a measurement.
{"material": "rutile TiO₂ with 1 Al for Ti and 1 P for Ti in 16 formula units, in the lowest arrangement found, stress-free", "wanted": "its permittivity, soft modes and gap, as a capacitor's dielectric", "series": ["rutile TiO₂ with 1 Al for Ti in 16 formula units, made neutral, in the lowest arrangement found, stress-free: what makes it neutral changes", "rutile TiO₂ with 1 Al for Ti and 1 M for Ti in 16 formula units, in the lowest arrangement found, stress-free: M changes", "rutile TiO₂ with n times 1 Al for Ti and 1 P for Ti, in the lowest arrangement found, stress-free: the share changes", "rutile TiO₂ with 1 M for Ti and 1 P for Ti in 16 formula units, in the lowest arrangement found, stress-free: M changes"], "method": "Plane-wave PAW DFT in VASP 6.6.1 (a patched build, r10), at 0 K and without spin, in a neutral periodic cell, Ti₁₄AlPO₃₂. It has a cutoff of 600 eV, mostly the GW potentials, a correction for Pulay stress, and 8 k-points, moved a quarter of a step off Γ. The learned potential PET-MAD relaxed all 6 distinct arrangements of the added and missing atoms. It then searched for distortions from 190 shaken starts, and PBEsol relaxed its lowest 4 minima and went on from the lowest. The arrangements had two searches, of which the second and longer favoured symmetric ones, and replaced the first only if PBEsol put it 3 meV per formula unit lower. Each functional relaxed the atoms and the lattice itself, and went on downhill wherever a vibration at Γ was unstable, alone or with a strain, whose stiffness was taken from the learned potential. So only distortions with this cell's period were tried. Force constants are by central differences: along all 141 directions in PBEsol, and along the soft and polar ones (20 in r²SCAN+rVV10 and 22 in the LDA) in the others, with PBEsol's between the rest. Optical permittivities and Born charges are by perturbation theory, which VASP doesn't have for meta-GGAs. So each permittivity that is labelled r²SCAN+rVV10 has that functional's structure and forces, but PBEsol's optical part and Born charges on that structure. For fields of 1 MV/cm, the atoms are relaxed at fixed strain under the field's forces on their zero-field Born charges, with the symmetry that the field leaves. Gaps are on a finer mesh through Γ. A hybrid's is for the r²SCAN+rVV10 structure, as PBEsol's gap there plus the hybrid's change from it on a coarse mesh. The dielectric-dependent hybrid is PBE0 with its share of exact exchange set to 1 over PBEsol's mean optical permittivity there.", "definitions": "Permittivities are relative and at fixed strain, for one domain with classical ions at 0 K, and have no part from moving walls, hopping defects or carriers. a, b and c are the conventional axes of the ideal rutile structure, as this cell deforms them. Where it shears them, values along a, b and c are along the three perpendicular directions that lie nearest to them. A mean is a third of the trace. A numerical range is for every force constant being 0.1 eV/Å² stiffer or softer, and a permittivity is given as over a value where a direction that carries a dipole is too flat to resolve. The permittivity between two fields is the change in electric displacement over the change in field, each applied to the relaxed cell. An axis's soft mode is the lowest transverse vibration that gives at least a tenth of the ions' permittivity along it, or else the one that gives most. Where several give about a tenth, a slight change in the forces can change which that is. A negative frequency is an imaginary one. A polar distortion is one that allows a polarisation which the ions on their ideal sites wouldn't, and may be only a dopant's off-centring. Shifts are from the nearest ideal sites, less the anions' mean shift. Their polarisation has no part from the electrons, and includes that of the atoms that move around a dopant or vacancy, which isn't ferroelectricity. Space groups hold within 0.012 Å, and coordinations are Hoppe's effective ones. A cell's framework is the bonds of the cations on Ti's sites, up to 1.3 times each one's mean length. The cell counts as its phase while it keeps most of the ideal framework's bonds, gains few others, and keeps roughly its shape, so it may be tilted, distorted, or rebuilt around a dopant.", "known_errors": ["Against measurements, where the first method is judged by marks that were set beforehand. In these checks alone, a cell with any polar distortion counts as having a 1/ε of 0, since none of the measured crystals is ferroelectric.", "1/ε of rutile, anatase, SnO₂ and GeO₂ at room temperature, in r²SCAN+rVV10, PBEsol and the LDA: 7 values are off by a mean 27%, 31% and 21%, or with signs −23%, −31% and −19% (mark 20%). That misses.", "1/ε of rutile, titanates and BaZrO₃ under 50 K, in r²SCAN+rVV10, PBEsol and the LDA: 6 values are off by a mean 32%, 49% and 31%, or with signs −27%, −49% and −2.7% (mark 20%). That misses.", "1/ε between undoped oxides or their axes, in r²SCAN+rVV10, PBEsol and the LDA: 20 changes are off by 23%, 24% and 26% of their mean size (mark 50%); the sign is right in 20, 20 and 20 of 20 (mark 80%). That passes. Scored again afterwards, with each polar cell's own permittivity: 20 changes are off by 24%, 26% and 26% of their mean size; the sign is right in 20, 19 and 20 of 20.", "1/ε with doping or alloying, in rutile, perovskites and MgO, where Al in rutile has only a sign, in r²SCAN+rVV10, PBEsol and the LDA: 7 changes are off by 132%, 122% and 136% of their mean size (mark 50%); the sign is right in 8, 5 and 7 of 10 (mark 80%). That misses. Scored again afterwards, with each polar cell's own permittivity: 7 changes are off by 62%, 72% and 63% of their mean size; the sign is right in 8, 6 and 7 of 10.", "SrTiO₃'s permittivity between ±1 MV/cm at room temperature, from a fit that is probably extrapolated, and which of two directions in rutile a field lowers more, in r²SCAN+rVV10, PBEsol and the LDA: 1 value is off by 39%, 54% and 17%, or with signs 39%, 54% and 17% (mark 30%); the sign is right in 1, 1 and 1 of 1 (mark 100%). That misses.", "Undoped oxides' soft modes at room temperature, in r²SCAN+rVV10, PBEsol and the LDA: 11 values are off by a mean 17%, 27% and 15%, or with signs −14%, −27% and −9% (mark 15%). That misses.", "Undoped oxides' lattice constants at room temperature, in r²SCAN+rVV10, PBEsol and the LDA: 12 values are off by a mean 0.2%, 0.3% and 1.2%, or with signs −0.2%, −0.3% and −1.2% (mark 0.5%). That passes.", "Undoped oxides' optical permittivity, which for the first method is PBEsol's on its structure, in r²SCAN+rVV10, PBEsol and the LDA: 7 values are off by a mean 15%, 16% and 15%, or with signs 15%, 16% and 15% (mark 10%). That misses.", "Undoped oxides' gaps, mostly optical ones, in HSE06, the dielectric-dependent hybrid, r²SCAN+rVV10, PBEsol and the LDA: 18 values are off by a mean 8%, 6%, 29%, 42% and 40%, or with signs −2.6%, 3.0%, −29%, −42% and −40% (mark 10%); 11 changes are off by 38%, 20%, 38%, 48% and 43% of their mean size (mark 50%); the sign is right in 10, 11, 10, 9 and 10 of 11 (mark 80%). That passes.", "Undoped rutile TiO₂ is much too soft here. Its permittivity in r²SCAN+rVV10 is about 270 along a and 440 along c, against a measured 90 and 167 at room temperature, and 115 and 251 at 4 K (Samara and Peercy). So it probably turns polar too readily with strain or dopants. In PBEsol even the stress-free crystal distorts, by its vibration at (½, ½, ¼), which the real one doesn't.", "A ferroelectric cell's permittivity is that of one frozen domain. So a dopant or strain that makes it more polar can lower it here, and yet raise it at room temperature, by bringing the Curie point nearer. No such permittivity has a check against measurements.", "A finer k-mesh moved a soft mode's force constant by up to 0.1 eV/Å² in rutile, anatase and SrTiO₃, which is about 3% of a permittivity of 100, and 30% of one of 1,000. Equivalent axes can differ by as much. Four cases were repeated whole on finer meshes, which moved their gaps by under 1%.", "In the first 63 repeats in Quantum ESPRESSO, with other potentials, PBEsol's 1/ε differed by a median 3%. Soft crystals differed more: KTaO₃'s permittivity was about 330 here and 2,500 there, and BaO's 109 and 75.", "A doped cell is one arrangement, and not an average over them. So the arrangement, and the cell's shape, can decide the sign of a change, and of a trend with the share.", "The learned potential slightly favours polar forms. Of the first 135 cells that were searched again from another seed, two ended lower, by 1 and 4 meV per formula unit. "], "doubts": ["Some of these results are doubtful; see the notes after them."], "static_permittivity_along_a_b_c": {"r²SCAN+rVV10": [120, 115, 161], "PBEsol": [121, 124, 221], "LDA": [92.3, 91.9, 133]}, "mean_static_permittivity": {"r²SCAN+rVV10": 132, "PBEsol": 156, "LDA": 106}, "principal_static_permittivities": {"r²SCAN+rVV10": [93.9, 124, 178], "PBEsol": [112, 133, 222], "LDA": [80.3, 97.8, 139]}, "optical_permittivity_along_a_b_c": {"PBEsol on the r²SCAN+rVV10 structure": [6.29, 6.34, 7.53], "PBEsol": [6.21, 6.27, 7.48], "LDA": [6.38, 6.43, 7.61]}, "along c (the most polarisable axis in PBEsol)": {"static_permittivity's_numerical_range": {"r²SCAN+rVV10": [149, 176], "PBEsol": [197, 255], "LDA": [126, 141]}, "permittivity_between_fields_of_±1_MV_per_cm": {"r²SCAN+rVV10": 127, "PBEsol": 163, "LDA": 116}, "polarisation_gained_in_each_field_uC_per_cm2": {"r²SCAN+rVV10": [11.99, 10.38], "PBEsol": [17.49, 11.26], "LDA": [10.08, 10.34]}, "energy_stored_in_each_field_J_per_cm3": {"r²SCAN+rVV10": [5.34, 4.68], "PBEsol": [5.89, 4.94], "LDA": [4.71, 4.86]}}, "soft_mode_along_a_b_c_per_cm": {"r²SCAN+rVV10": [67, 67, 67], "PBEsol": [71, 71, 60], "LDA": [79, 91, 79]}, "its_share_of_the_ions'_permittivity": {"r²SCAN+rVV10": [0.3, 0.15, 0.34], "PBEsol": [0.28, 0.22, 0.65], "LDA": [0.23, 0.16, 0.23]}, "the_cell's_lowest_and_highest_optical_vibration_per_cm": {"PBEsol": [60, 1027]}, "gap_eV": {"r²SCAN+rVV10": 2.34, "PBEsol": 2.01, "LDA": 1.94, "HSE06": 3.54, "dielectric-dependent hybrid": 3.33}, "dielectric-dependent_hybrid's_share_of_exact_exchange": 0.149, "space_group": {"r²SCAN+rVV10": "P1, with a polar distortion", "PBEsol": "P1, with a polar distortion", "LDA": "P1, with a polar distortion"}, "a_b_c_A": {"r²SCAN+rVV10": [4.604, 4.624, 2.93], "PBEsol": [4.618, 4.639, 2.92], "LDA": [4.567, 4.583, 2.901]}, "angles_deg": {"r²SCAN+rVV10": [89.3, 90.3, 90.4], "PBEsol": [89.3, 90.3, 90.5], "LDA": [89.4, 90.4, 90.3]}, "volume_per_formula_unit_A3": {"r²SCAN+rVV10": 31.18, "PBEsol": 31.27, "LDA": 30.36}, "mean_polar_shift_of_Ti_along_a_b_c_A": {"r²SCAN+rVV10": [0.025, 0.011, 0.024], "PBEsol": [0.037, -0.001, 0.02], "LDA": [0.022, 0.009, 0.029]}, "polarisation_of_the_ions'_shifts_by_formal_charges_uC_per_cm2": {"r²SCAN+rVV10": 15.9, "PBEsol": 14.9, "LDA": 15.9}, "what_explains_them_in_r²SCAN+rVV10": {"by_element": {"Ti": {"mean_bond_A": 1.939, "shortest_bond_A": 1.738, "coordination": 5.6, "largest_shift_A": 0.26, "mean_PBEsol_born_charge_along_a_b_c_e": [5.67, 5.74, 7.03]}, "Al": {"mean_bond_A": 1.906, "shortest_bond_A": 1.882, "coordination": 6.0, "largest_shift_A": 0.04, "mean_PBEsol_born_charge_along_a_b_c_e": [3.66, 3.71, 3.68]}, "P": {"mean_bond_A": 1.554, "shortest_bond_A": 1.549, "coordination": 4.0, "largest_shift_A": 0.66, "mean_PBEsol_born_charge_along_a_b_c_e": [3.9, 3.48, 5.05]}, "O": {"largest_shift_A": 0.52, "mean_PBEsol_born_charge_along_a_b_c_e": [-2.72, -2.74, -3.35]}}, "framework's_bonds": {"ideal": 96, "lost": 4, "new": 0}, "valence_edge": {"over_the_mean_potential_at_the_oxygen_cores_eV": 122.78, "elements'_shares": {"O": 0.97}}, "conduction_edge": {"over_the_mean_potential_at_the_oxygen_cores_eV": 125.12, "elements'_shares": {"Ti": 0.95, "O": 0.05}}}, "changes": {"from": "rutile TiO₂, stress-free", "1000 over the mean static permittivity": {"r²SCAN+rVV10": 4.5, "PBEsol": 4.3, "LDA": 5.4, "methods_agree_on_the_sign": "yes"}, "the permittivity between fields of ±1 MV/cm along the most polarisable axis": {"r²SCAN+rVV10": -177.0, "PBEsol": -252.0, "LDA": -156.0, "methods_agree_on_the_sign": "yes"}, "the gap, in eV": {"r²SCAN+rVV10": 0.13, "PBEsol": 0.14, "LDA": 0.1, "HSE06": 0.14, "dielectric-dependent hybrid": 0.33, "methods_agree_on_the_sign": "yes"}}, "r²SCAN+rVV10_structure": {"cell_A": [[4.57, 4.642, 5.873], [4.604, 4.572, -5.846], [-4.603, 4.605, -5.819]], "fractional_positions": {"Ti": "0.1371 0.3620 0.0256; 0.9982 0.0058 0.9942; 0.3716 0.1268 0.9901; 0.1411 0.8848 0.4959; 0.0110 0.4968 0.5042; 0.3753 0.6144 0.4986; 0.6109 0.3743 0.4995; 0.5049 0.0001 0.4791; 0.8761 0.1418 0.4978; 0.2494 0.7497 0.0022; 0.6037 0.8944 0.9592; 0.4908 0.5005 0.9946; 0.8872 0.6102 0.0276; 0.7488 0.2503 0.0014", "Al": "0.2492 0.2447 0.5004", "P": "0.8354 0.7364 0.5509", "O": "0.0984 0.1008 0.4984; 0.2143 0.2813 0.6866; 0.4643 0.0307 0.6881; 0.0280 0.4664 0.3086; 0.0965 0.5987 0.0058; 0.2763 0.2199 0.3091; 0.1373 0.1647 0.9841; 0.3409 0.3554 0.9913; 0.5932 0.0992 0.9953; 0.0290 0.9735 0.8047; 0.2793 0.7245 0.8045; 0.1418 0.6567 0.4941; 0.3559 0.8405 0.5074; 0.5261 0.4689 0.8062; 0.2194 0.7808 0.1945; 0.3902 0.3932 0.4983; 0.5828 0.5804 0.5010; 0.7725 0.2182 0.8055; 0.4688 0.5244 0.1949; 0.6596 0.1388 0.5062; 0.8440 0.3520 0.4996; 0.7228 0.2747 0.1989; 0.9735 0.0282 0.1974; 0.7326 0.7661 0.6476; 0.9864 0.5392 0.7097; 0.4898 0.0054 0.2714; 0.4004 0.9032 0.9964; 0.7723 0.7284 0.3596; 0.6528 0.6533 0.9987; 0.8436 0.8463 0.9973; 0.9009 0.4026 0.0008; 0.9157 0.8904 0.5166"}}, "notes_on_the_results": {"doubts": ["In r²SCAN+rVV10, PBEsol and the LDA the cell is polar, so its permittivity may be a frozen ferroelectric's, and far from that at room temperature."]}, "run_times": ["a search with the learned potential PET-MAD, 4 runs (48 atoms): 154 to 194 s each on 16 vCPUs (AMD EPYC, Intel Xeon).", "a search with the learned potential PET-MAD, 4 runs (48 atoms): 214 to 420 s each on 32 vCPUs (AMD EPYC, Intel Xeon).", "PBEsol relaxation in VASP, 25 runs (48 atoms): 141 to 1,288 s each on 32 vCPUs (AMD EPYC, Intel Xeon).", "PBEsol forces on displaced atoms in VASP, 46 runs (48 atoms): 1,218 to 3,412 s each on 32 vCPUs (AMD EPYC, Intel Xeon).", "r²SCAN+rVV10 relaxation in VASP, 7 runs (48 atoms): 538 to 1,587 s each on 32 vCPUs (AMD EPYC, Intel Xeon).", "PBEsol permittivity and Born charges by perturbation theory in VASP, 5 runs (48 atoms): 1,235 to 2,897 s each on 32 vCPUs (AMD EPYC, Intel Xeon).", "r²SCAN+rVV10 forces on displaced atoms in VASP, 29 runs (48 atoms): 858 to 1,910 s each on 32 vCPUs (AMD EPYC, Intel Xeon).", "r²SCAN+rVV10 relaxation under constant forces in VASP, 7 runs (48 atoms): 1,047 to 2,874 s each on 32 vCPUs (AMD EPYC, Intel Xeon).", "r²SCAN+rVV10 levels on a fine mesh in VASP (48 atoms): 1,109 s on 32 vCPUs (AMD EPYC).", "PBEsol relaxation under constant forces in VASP, 5 runs (48 atoms): 351 to 1,255 s each on 32 vCPUs (AMD EPYC, Intel Xeon).", "PBEsol levels on a fine mesh in VASP, 5 runs (48 atoms): 655 to 1,287 s each on 32 vCPUs (AMD EPYC).", "LDA relaxation in VASP, 6 runs (48 atoms): 158 to 732 s each on 32 vCPUs (AMD EPYC, Intel Xeon).", "LDA forces on displaced atoms in VASP, 19 runs (48 atoms): 157 to 3,301 s each on 32 vCPUs (AMD EPYC, Intel Xeon).", "LDA permittivity and Born charges by perturbation theory in VASP, 2 runs (48 atoms): 1,124 to 3,118 s each on 32 vCPUs (AMD EPYC).", "LDA relaxation under constant forces in VASP, 4 runs (48 atoms): 235 to 842 s each on 32 vCPUs (AMD EPYC, Intel Xeon).", "LDA levels on a fine mesh in VASP (48 atoms): 714 s on 32 vCPUs (AMD EPYC).", "HSE06 single point in VASP, 4 runs (48 atoms): 1,398 to 1,873 s each on 32 vCPUs (AMD EPYC, Intel Xeon).", "dielectric-dependent hybrid single point in VASP (48 atoms): 2,066 s on 32 vCPUs (AMD EPYC)."]}